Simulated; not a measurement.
{"formula": "ScAlO3", "space_group": "Pnma", "property": "relaxed structure and ground state", "method": {"name": "r²SCAN", "program": "VASP 6.6.1", "in_general": "The crystal is relaxed with density functional theory in VASP, a plane-wave PAW code, using r²SCAN, a meta-GGA functional, with spin. DFT starts from a learned potential's guess (PET-MAD or PET-OMat) where that lies near the starting structure, and from the starting structure too where the guess goes far. A few collinear magnetic orders are tried wherever a moment survives, and the relaxation keeps the starting symmetry unless such an order lowers it. All this is at 0 K, for perfectly ordered crystals, without zero-point energy, spin–orbit coupling, a Hubbard U or long-range dispersion forces. VASP gives the energies, forces and stresses, and our own optimiser moves the atoms and the cell, with the stress corrected for the finite cutoff."}, "structure": {"cell": {"a": 5.22, "b": 7.206, "c": 4.926}, "sites": [["Sc", "4c", 0.0695, 0.25, 0.4784], ["Al", "4a", 0, 0, 0], ["O", "4c", 0.4556, 0.25, 0.6206], ["O", "8d", 0.1948, 0.5616, 0.6915]], "relaxed_in": "r²SCAN", "starting_structure": "a measured one from the Crystallography Open Database", "before_relaxation": {"space_group": "Pnma", "cell": {"a": 5.231, "b": 7.2, "c": 4.936}, "sites": [["Sc", "4c", 0.0701, 0.25, 0.4794], ["Al", "4a", 0, 0, 0], ["O", "4c", 0.455, 0.25, 0.6201], ["O", "8d", 0.1941, 0.5611, 0.6909]]}}, "values": {"volume_Å3_per_atom": 9.27, "density_g_per_cm3": 4.3, "formation_energy_eV_per_atom": -3.583, "cohesive_energy_eV_per_atom": 6.79, "band_gap_eV": 5.19, "least_direct_gap_eV": 5.36, "magnetic_order": "none"}, "measured": ["Measured at 293 K: a = 5.231 Å, b = 7.200 Å and c = 4.936 Å (Yamanaka et al., Journal of Mineralogical and Petrological Sciences 95, 182, 2000; COD 1544886). The relaxed volume is 0.3% smaller. In the measured cell, the relaxed fractional coordinates put every atom within 0.01 Å of its measured place."], "notes_on_the_results": {"notes": ["Relaxed ScAlO₃: space group Pnma, 20 atoms in the primitive cell, 9.27 Å³ per atom, 4.30 g/cm³", "Neighbours: Sc has 8 O at 2.06 to 2.56 Å [1 more O at 3.01 Å]. Al has 6 O (2 at 1.88, 2 at 1.90 and 2 at 1.91 Å) [AlO₆ octahedron]. O1 has 2 Al at 1.91 Å and 2 Sc at 2.06 and 2.13 Å. O2 has 2 Al at 1.88 and 1.90 Å (143° apart) and 3 Sc (1 at 2.11, 1 at 2.31 and 1 at 2.56 Å). The shortest Sc–Al distance is 2.88 Å, Sc–Sc 3.45 Å and Al–Al 3.59 Å.", "Formation energy: −3.583 eV per atom, from hcp Sc (space group P6_3/mmc, ferromagnetic in r²SCAN, unlike the real metal; the moments lower it by about 40 meV per atom), fcc Al (space group Fm-3m) and O₂ molecules.", "Magnetism: no moments survive from a start with parallel spins.", "Band gap (r²SCAN): 5.19 eV, indirect, from Γ to a point near k = (0, 0, 0.43). The least direct gap is 5.36 eV, at Γ. Here k is in the reciprocal axes of the conventional cell."]}, "run_times": {"this_calculation": ["VASP, r²SCAN single point, 2 runs (20 atoms): 3.4 min (24 k-points, spin-polarised, light settings) and 5.6 min (96 k-points) on 4 vCPUs (Intel Xeon).", "The learned potential PET-OMat, finite-difference Hessian to precondition DFT's relaxation (20 atoms): 12 s on 4 vCPUs (Intel Xeon).", "VASP, r²SCAN relaxation (20 atoms, 24 k-points, 2 steps): 3.7 min on 4 vCPUs (Intel Xeon).", "VASP, r²SCAN single point with band energies (20 atoms, 72 k-points, bands at 120 k-points): 4.8 min on 16 vCPUs (Intel Xeon).", "Together these used 2.1 vCPU-hours."]}}